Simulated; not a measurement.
{"film": "amorphous Ga–Zn oxide (Ga:Zn = 1:5)", "defect": "one added H", "series": "Added H atoms in amorphous Ga–Zn oxide (Ga:Zn = 1:5), from site to site", "method": "Plane-wave PAW DFT in our DFT code, at the one k-point (¼, ¼, ¼) and at the film's own fixed lattice. r²SCAN found the structures, with the middle of a smooth cutoff at 330 eV in the searches and then at 540 eV. HSE06, DD-PBE0 and HISS are single points at those structures, at 510 eV. DD-PBE0 has 1/ε∞ = 0.288 of exact exchange, by the film's calculated ε∞, and HISS is a double range-separated hybrid. An even number of electrons was relaxed without spin, and then tested for a lower magnetic state in r²SCAN, but in the hybrids only at saddles with a narrow gap. \"HSE06, relaxed\" is no single point, but has each structure converged again in HSE06. At each charge DFT relaxed starting structures about the site, and for a full shell that stayed there a learned potential proposed more. The lowest form at the site was taken, which needn't be the lowest in the cell. Where hops were searched, it then settled, step by step, into any lower minimum that it reaches with its electrons kept, either over less than 0.2 eV or, if that minimum is no hop away, by a way no higher than its lowest hop. Values are for the settled form unless they say otherwise. H was searched throughout one sphere, of radius 3.5 Å about an O, so its forms lie at different places. At +1 it's a hydroxyl. At −1 it was searched as H⁻ on metal, and separately as a hydroxyl beside two electrons that metals trap within 4.2 Å of the H, and a level takes the lower of those in each method unless it says otherwise. That second search mostly began by drawing two metals together as the O between them made way. It had no learned potential, hops or settling, so how fast its form arises is unknown, and charge 0 wasn't started from it. A formation energy has the Fermi level at the conduction edge, counts O from ½O₂ and H from ½H₂ at rest, and has Kumagai and Oba's correction for a charge's images. A level (q/q′) is the Fermi level at which those charges tie. Levels are counted from the same method's conduction edge in the perfect cell, with its atoms at rest, so a negative one is in the gap and a positive one in the band. That edge is at Γ, from a 2×2×2 mesh. Electrons that spread over more than a quarter of the atoms are the band's, and give no value. Atoms' shares and charges, lengths and harmonic wavenumbers are r²SCAN's. A free energy adds the ideal gas and three modes for each atom that comes or goes, and no other change in the film's vibrations or edges. To see whether the glass itself had relaxed, each full shell's form was undone, with any missing O put back in the best of up to 25 holes. A form one hop away wasn't, and may include such a gain. It's the end of one of the lowest few hops, and others may end lower. In, Ga and Zn count as bonded to O within 2.65, 2.35 and 2.5 Å, and to H within 2.45, 2.2 and 2.25. A bond to O is broken or made if it passes that by 0.15 Å on both sides. Coordinates are in Å from the O, the vacant site, the H or the middle of two H.", "film's_making": "The film is modelled by 7 cubic, periodic and stoichiometric cells of 150 atoms, with no surface and no hydrogen of their own. A learned potential cooled each from a melt, at 30 K/ps from 1,900 to 700 K, at no pressure. Most compositions were cooled more slowly, but those like this one then tend to crystallise. 1 more of this film's cells was dropped for beginning to crystallise. r²SCAN relaxed the cells to zero pressure, though a cube keeps a shear stress of about 1 GPa, and aged them: it put a vacancy (neutral, and +2) or a proton at each O, or a hydride beside each metal atom, relaxed, undid that and relaxed again, and kept any form that was over 0.04 eV lower with no O–O or metal–metal bond. A wider search can still find lower ones. A sputtered or ALD film isn't made so, and its structure may differ.", "known_errors": "At 34 sites r²SCAN's search was repeated with twice the effort and another seed. Of their 60 forms, 49 kept their energy within 0.05 eV. Seven came out lower, by up to 0.4 eV (about 30% of r²SCAN's gap), and four higher, by up to 0.75. Forms in five compositions were relaxed again in cells eight times as large, in r²SCAN at the lower cutoff and with no new search. Some bare vacancies then gave their electrons to the band, and fell by 0.4 to 1.5 eV (30% of r²SCAN's gap or more), so the small cell can hold forms that a film wouldn't. They were all three neutral ones whose filled level lay within 0.3 eV of the conduction edge, three of 13 from there to 0.7, and seven of nine at +1 within 0.6, but none of 13 deeper forms. With electrons kept at the defect, 39 levels moved by 0.05 eV (root mean square; 4% of that gap), and 81 formation energies by 0.06, but 20 others, in which more than five atoms move over 0.5 Å, by 0.18 (15%). At the same structures, 16 r²SCAN levels differed in VASP by 0.04 eV, and 40 formation energies by 0.07 (root mean squares; 3 and 5% of the gap). From each method's conduction edge, 29 levels lay on average 0.57 eV higher in r²SCAN than in the RPA with G₀W₀'s edge, and 0.40 higher in HSE06 (19 and 14% of G₀W₀'s gap). DD-PBE0's and HISS's differed from the RPA's by 2 and 5% of it (root mean squares), though their gaps are 17% wider. Those tests were made before the hydroxyl was searched at −1. With about twice the starts its energy stayed within 0.05 eV at 17 of 24 sites, fell at six, by up to 0.3 eV (about 25% of r²SCAN's gap), and rose at one, by 0.4. A site then also starts from the whole cell's other minima, which lowered about one in eight, by a median of 0.3 eV and up to 1.2. Others may be missed by as much. In cells eight times as large, 20 forms with two electrons trapped beside one H were relaxed again too. Five of the nine whose filled level lay over r²SCAN's conduction edge or within 0.3 eV of it gave them to the band, but none of 11 deeper ones. With their electrons kept, their levels moved by 0.05 eV (root mean square; 3% of r²SCAN's gap). With the hydroxyl, 13 r²SCAN levels differed in VASP by 0.02 eV (2% of the gap), and 11 lay on average 0.57 eV over the RPA's, HSE06's 0.36 over, DD-PBE0's 0.04 under and HISS's 0.06 over (19, 12, 1 and 2% of G₀W₀'s gap). The correction for images puts its whole charge at the H, which by a model of two point charges lowers its level by about 0.02 eV.", "lab_check": "We found no measured thermodynamic level or formation energy of this defect in an amorphous film, so those and their trends with composition are unchecked. r²SCAN and HSE06 make H a shallow donor in crystalline ZnO, In₂O₃ and β-Ga₂O₃, as H or muonium is observed to be, while DD-PBE0 and HISS put its (+1/−1) level 0.3 eV under β-Ga₂O₃'s conduction edge. In dense amorphous InGaZnO₄ each method makes the lowest H⁺ stabler than the lowest H⁻ up to the conduction edge, in all eight cells, and in HSE06 no neutral atom was stable at any of 58 sites, as measured carriers and muons imply. A hydroxyl beside two trapped electrons, which was searched after that check, is stabler than the cell's lowest H⁺ at the edge in one of them in DD-PBE0 and HISS, and in none in r²SCAN or HSE06. With no bar set, H⁻'s filled level there (at the 50 or so sites where it stood out from the valence band) was on average 27% shallower in HSE06 than a measured state that grows with H but may be OH's, and 3 to 6% deeper in HISS and DD-PBE0. Five of hydrogen's harmonic wavenumbers in crystalline ZnO and In₂O₃ were 5.3% from measured ones in r²SCAN (root mean square, with the stretches' anharmonicity taken out), which just misses our bar of 5%. HSE06's gap of amorphous InGaZnO₄ is 21% under measured ones, and DD-PBE0's and HISS's are 8 to 9% over.", "cell": {"atoms": "Ga12 Zn60 O78", "side_Å": 12.43, "film's_density_g/cm³": 5.27}, "site": "cell 1, site 76, an O that was chosen at random, apart from its cell's others", "cell's_gap_eV": {"r²SCAN": 1.38, "HSE06": 2.58, "DD-PBE0": 3.65, "HISS": 3.5, "HSE06, relaxed": 2.58}, "calculated_static_permittivity_in_the_correction": 11.1, "charges": [{"charge": "+1", "starting_structures": "52, of which 11 went to another place or bonding", "hydrogen_is": "a hydroxyl", "hydrogen": [{"nearest_O_Å": 1.003, "next_O_Å": 1.71, "between_those_O_Å": 2.71, "nearest_O's_metals": "Zn at 1.94 Å (4 O), Zn at 2.05 Å (4 O), Zn at 2.07 Å (4 O)", "Bader_charge_e": 0.63}], "from_the_chosen_site_Å": 1.79, "film's_change": {"furthest_move": "Zn by 1.32 Å", "move_over_0.5_Å": "2 Zn", "bonds_broken": "3 Zn–O", "bonds_made": "3 Zn–O"}, "atoms_within_3.5_Å_xyz": "H 0.00 0.00 0.00; O 0.88 -0.37 0.30; O -1.55 0.46 -0.55; Zn 0.15 -2.19 0.96; Zn 2.21 0.06 -1.04; Zn 1.56 0.70 1.91; O -1.40 -1.42 1.88; Zn -1.20 2.21 -1.15; Zn -2.65 -0.10 0.92; O -0.06 1.75 2.25; Zn 0.06 -1.80 -2.52; O 0.40 -2.99 -0.90; Zn -1.01 0.11 3.08; O 1.74 -0.68 -2.84; Zn -2.89 0.14 -1.92", "H's_wavenumbers_cm⁻¹": [2980, 1179, 1018], "formation_energy_eV": {"r²SCAN": -0.86, "HSE06": -0.61, "DD-PBE0": -0.17, "HISS": -0.28, "HSE06, relaxed": -0.6}, "of_which_the_images'_correction_in_r²SCAN_eV": 0.11}, {"charge": "0", "searched_without": "any start from the hydroxyl beside trapped electrons, which with one electron may be a form too, and the lowest", "starting_structures": "2, of which 2 gave electrons to the conduction band", "no_form": "r²SCAN found none here, and the hybrids weren't tried."}, {"charge": "−1", "searched_as": "H⁻ on metal", "starting_structures": "45, of which 3 went to another place or bonding and 1 gave electrons to the conduction band", "hydrogen_is": "H on metal", "hydrogen": [{"nearest_O_Å": 2.527, "its_metals": "Zn at 1.62 Å (3 O), Zn at 1.73 Å (3 O)", "Bader_charge_e": -0.39}], "from_the_chosen_site_Å": 3.44, "film's_change": {"furthest_move": "O by 0.64 Å", "move_over_0.5_Å": "1 O", "bonds_broken": "2 Zn–O"}, "atoms_within_3.5_Å_xyz": "H 0.00 0.00 0.00; Zn -0.20 -0.08 1.61; Zn 1.40 -0.94 -0.38; O -1.21 -0.71 -2.10; O -1.23 1.69 1.81; O 2.56 0.45 -1.02; O 1.75 -2.06 1.13; O -1.09 -1.81 2.16; Zn -2.74 1.55 0.46; Zn -1.42 1.06 -2.68; Zn 1.63 1.57 -2.31; O 1.16 0.01 3.03; O 1.28 -2.45 -1.72; Zn 0.24 -1.44 -3.11; Ga -2.73 -1.73 1.26", "H's_wavenumbers_cm⁻¹": [1546, 1145, 464], "highest_filled_Kohn–Sham_level_with_over_8%_on_H,_where_near_or_over_the_valence_edge_eV": {"r²SCAN": -0.83, "HSE06": -1.93, "DD-PBE0": -2.98, "HISS": -2.75, "HSE06, relaxed": -1.94}, "formation_energy_eV": {"r²SCAN": 0.42, "HSE06": 0.22, "DD-PBE0": -0.26, "HISS": -0.26, "HSE06, relaxed": 0.21}, "of_which_the_images'_correction_in_r²SCAN_eV": 0.14, "to_add_for_a_free_energy_eV": {"for its H, against 0.05 bar of H₂": {"100 °C": 0.31, "250 °C": 0.43}}}, {"charge": "−1", "searched_as": "a hydroxyl beside two trapped electrons", "starting_structures": "89, of which 23 gave electrons to the conduction band, 19 went to another place or bonding and 2 trapped their charge elsewhere in the film. The structure given was relaxed from a minimum of another search in this cell", "hydrogen_is": "a hydroxyl", "hydrogen": [{"nearest_O_Å": 0.991, "next_O_Å": 1.82, "between_those_O_Å": 2.8, "nearest_O's_metals": "Zn at 2.02 Å (4 O), Zn at 2.04 Å (3 O), Zn at 2.06 Å (4 O)", "Bader_charge_e": 0.61}], "trapped_electrons": {"of_the_highest_filled_level": "Zn with 3 O has 20% (and gains 0.49 e), Ga with 3 O has 18% (and gains 0.59 e)", "closest_of_those_metals": "Zn–Ga at 2.42 Å, against 2.96 in the perfect film"}, "from_the_chosen_site_Å": 1.86, "film's_change": {"furthest_move": "O by 1.83 Å", "move_over_0.5_Å": "7 O and 4 Zn", "bonds_broken": "1 Ga–O and 5 Zn–O", "bonds_made": "4 Zn–O"}, "atoms_within_3.5_Å_xyz": "H 0.00 0.00 0.00; O 0.85 -0.41 0.31; O -1.67 0.50 -0.51; Zn 0.10 -2.19 1.02; Zn 1.53 0.63 1.90; Zn 2.34 -0.40 -1.08; O -1.36 -1.39 2.02; Zn -2.59 -0.02 1.07; Zn -1.30 2.25 -1.13; O -0.05 1.74 2.32; Zn -0.17 -1.89 -2.36; O 0.26 -3.07 -0.77; O 2.43 1.51 -1.58; O 1.47 -0.90 -2.85; Zn -1.01 0.14 3.22", "H's_wavenumbers_cm⁻¹": [3227, 1035, 990], "trapped_electrons'_Kohn–Sham_level_eV": {"r²SCAN": -0.51, "HSE06": -1.25, "DD-PBE0": -2.21, "HISS": -1.8, "HSE06, relaxed": -1.21}, "formation_energy_eV": {"r²SCAN": 0.52, "HSE06": 0.29, "DD-PBE0": -0.16, "HISS": -0.04, "HSE06, relaxed": 0.27}, "of_which_the_images'_correction_in_r²SCAN_eV": 0.12, "relaxed_at_+1,_in_r²SCAN_at_the_lower_cutoff": {"over_the_form_given_at_+1_eV": 0.0, "film's_furthest_atom_from_its_first_place_Å": 1.32}}], "level_(+1/−1)_from_the_conduction_edge_eV": {"r²SCAN": 0.64, "HSE06": 0.42, "DD-PBE0": -0.04, "HISS": 0.01, "HSE06, relaxed": 0.41}, "that_level_with_each_form_at_−1_eV": {"searched as H⁻ on metal": {"r²SCAN": 0.64, "HSE06": 0.42, "DD-PBE0": -0.04, "HISS": 0.01, "HSE06, relaxed": 0.41}, "searched as a hydroxyl beside two trapped electrons": {"r²SCAN": 0.69, "HSE06": 0.45, "DD-PBE0": 0.0, "HISS": 0.12, "HSE06, relaxed": 0.43}}, "stable_charge_at_the_conduction_edge,_before_any_hop": {"r²SCAN": "+1", "HSE06": "+1", "DD-PBE0": "−1", "HISS": "+1", "HSE06, relaxed": "+1"}, "those_methods_agree_on_it": false, "notes": ["At charge +1, the film doesn't go back once the defect is undone, but in r²SCAN stays 0.13 eV over where it began.", "In the second form at −1, a start whose charge was trapped further off, and so doesn't count as this defect's, lay 0.3 eV lower in the search.", "In the second form at −1, the film doesn't go back once the defect is undone, but in r²SCAN stays 0.43 eV over where it began."], "note_on_the_runs": "A run of rough relaxations has up to four, with the time of all and the steps of the longest.", "run_times": ["rough r²SCAN relaxations of a search, in our DFT code, 55 runs (150 to 151 atoms): 61 to 1,447 s each on 4 vCPUs (AMD EPYC, Intel Xeon).", "relaxations with a learned potential, and not DFT, 2 runs (151 atoms): 4 s each on one shared H100.", "r²SCAN relaxation and single point, in our DFT code, 6 runs (150 to 151 atoms): 123 to 202 s each on 8 vCPUs (AMD EPYC).", "single points in HSE06, DD-PBE0, HISS, with the search for lower states, in our DFT code, 3 runs (151 atoms): 37 to 55 s each on one H100.", "HSE06 relaxation and single point, in our DFT code, 3 runs (151 atoms): 21 to 27 s each on one H100.", "r²SCAN force constants by finite differences, in our DFT code, 3 runs (151 atoms): 221 to 659 s each on 8 vCPUs (AMD EPYC, Intel Xeon).", "the molecule H₂ in each method, in our DFT code (2 atoms): 46 s on one H200.", "rough r²SCAN relaxations of a search, in our DFT code (150 atoms): 29 s on 8 vCPUs (AMD EPYC).", "single points in HSE06, DD-PBE0, HISS, with the search for lower states, in our DFT code (150 atoms): 35 s on one H200.", "HSE06 relaxation and single point, in our DFT code (150 atoms): 19 s on one H200.", "single points in r²SCAN, HSE06, DD-PBE0, HISS, with the search for lower states, in our DFT code (150 atoms): 97 s on one H200.", "single points in HSE06, with the search for lower states, in our DFT code (150 atoms): 37 s on one H200."]}